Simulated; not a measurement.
{"formula": "Nb5VRu4", "space_group": "P4/mmm", "property": "plasma frequency and Fermi velocity", "method": {"name": "r²SCAN", "program": "The DFT code and BoltzTraP2 26.3.1", "known_error": "In our tests on 28 metals, its plasma frequencies missed the measured ones by 13% in the median and were mostly too high, most of all in the magnets Fe and FeSn, at 1.7 and 2.6 times the measured."}, "notes": ["BoltzTraP2 interpolated the bands from 3165 irreducible k-points. The sums over the Fermi surface are at 300 K, without spin–orbit coupling. The plasma frequency is Drude's, unscreened. All electrons are taken to have one mean free path λ, which isn't calculated. Correlations that make electrons heavier are left out.", "These are the figures of the magnetic order that is given, and can change much with that order."], "caution": "The crystal's structure or ground state is in some doubt; see the notes after the results.", "values": {"plasma_frequency_eV": 3.69, "rms_fermi_velocity_1e5_m_per_s": 2.97, "resistivity_times_mean_free_path_1e-16_ohm_m2": 12.4, "lowest_plasma_frequency_eV": 2.34, "highest_plasma_frequency_eV": 4.2, "resistivity_times_mean_free_path_along_best_axis_1e-16_ohm_m2": 9.5, "resistivity_times_mean_free_path_along_worst_axis_1e-16_ohm_m2": 31.9}, "structure": {"cell": {"a": 3.162, "c": 15.744}, "sites": [["Nb", "1a", 0, 0, 0], ["Nb", "2g", 0, 0, 0.2005], ["Nb", "2g", 0, 0, 0.4036], ["V", "1d", 0.5, 0.5, 0.5], ["Ru", "2h", 0.5, 0.5, 0.1001], ["Ru", "2h", 0.5, 0.5, 0.2979]], "relaxed_in": "r²SCAN", "starting_structure": "a calculated one from the Alexandria database"}, "ground_state": {"method": "r²SCAN", "program": "dft", "energy_above_hull_meV_per_atom": 71, "magnetic_order": "antiferromagnetic", "kind_of_order_is_decided_in_this_method": false}, "notes_on_the_results": {"notes": ["The plasma frequency is 4.20 eV in the ab plane and 2.34 along c, with a root mean square of 3.69. On their own k-mesh, these sums have 0.93 states per eV and atom at the Fermi level.", "The resistivity times λ is 9.50 × 10⁻¹⁶ Ω m² in the ab plane and 31.9 along c, with a harmonic mean of 12.4.", "The remaining notes are on the crystal's structure and ground state.", "Started from a learned potential's guess instead, DFT relaxes the crystal into another form, with space group P4/mmm and 15.79 Å³ per atom, which is 4 meV per atom lower.", "The magnetic order is undecided, since the lowest states are too close to rank with confidence. DFT often gives a metal weak moments that the real one lacks, so this one's may not be real.", "The ground state leaves out spin–orbit coupling, which is strong on Ru, and can change or remove the moments, and with them the order and any gap."]}, "run_times": {"this_property": ["r²SCAN single point with band energies, 27 runs (20 atoms, 288 k-points, spin-polarised): from 44 s to 2.9 min (both of those: bands at 160 k-points) on 16 vCPUs, summing to 50 min.", "BoltzTraP2, band interpolation and Boltzmann transport, 4 runs (20 atoms): from 5 s (38 bands, 42 irreducible k-points) to 20 s (40 bands, 1,155 irreducible k-points) on 4 vCPUs (Intel Xeon), summing to 39 s.", "BoltzTraP2, band interpolation and Boltzmann transport (20 atoms, 40 bands, 3,165 irreducible k-points): 76 s on 32 vCPUs (Intel Xeon).", "Together these used 14 vCPU-hours."]}}